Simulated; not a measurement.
{"material": "amorphous SiO₂/largely crystalline HfO₂ with an oxide layer of 50% Sr and 50% Y", "family": "dipole layers between amorphous silica and largely crystalline hafnia", "design": {"dopant": "Sr", "codopant": "Y", "share": 50}, "added_cations_1e14_per_cm2": {"Sr": 3.63, "Y": 3.63}, "method": "Learned potentials made this structure. NEP89 quenched the two films, and PET-MAD relaxed them, and then, with every mass set to 25 u, melted the middle of the stack at 5000 K, held it at 3200 K for 4.5 ps, cooled it to 1400 K in 9 ps and then to 100 K, and relaxed it. r²SCAN at 500 eV (PAW, Γ point, dipole correction) then relaxed it for up to 12 steps, towards 0.12 eV/Å. Atoms tagged 0 stayed where the potentials put them, and those tagged 2 moved as one body. The undoped stacks' and crystalline oxides' values were calculated beforehand in the DFT code, with the same PAW files. A threshold shift is the vacuum step of a blank, which is the same stack with a layer of HfO₂, less this stack's.", "check_against_measurements": "This method missed its check: for six elements, differences between mean shifts were 0.32 V off, where 0.25 was allowed and predicting no change gives 0.44. That supports a large change's direction, and not its size. The other quantities are unchecked. Measured with Sr alone, in other stacks: the most negative of five caps of unknown dose (Kirsch et al., Applied Physics Letters, 2008), whose shifts were 0.25 to 0.6 V in size (Sivasubramani et al., VLSI Symposium 2007). Measured with Y alone, in other stacks: −0.14 V for 0.1 nm of its oxide, and −0.22 V for 0.7 nm (Zheng et al., IEEE Transactions on Electron Devices, 2022).", "limits": "There is no silicon channel, gate metal or fixed charge, and the layer was put at the interface by hand. The potentials have no explicit long-range electrostatics. PET-MAD's energies favour large dipoles more than r²SCAN's do, so it probably exaggerates differences between layers. The slab's free faces can set its gap. The melt's height is fixed by an assumed volume for each oxide, which the added thickness mostly repeats.", "note": "This is one small glass. Its step scatters from glass to glass by 0.6 to 1.2 V, depending on the layer, so only the mean of many is a prediction. A state's shares are as the DFT code divides it among the atoms, and another division would give other shares.", "zero_of_the_shifts": "The blank only adds HfO₂ to HfO₂, which should shift nothing, yet its vacuum step lies 0.26 ± 0.05 V from that of the stack with no layer, for an unknown cause. So the zero of these shifts is unsure by about that much, and those from the blank were mostly more negative than the measured ones.", "threshold_shift_of_all_cells_V": {"mean": -0.611, "standard_error": 0.078, "cells": 128, "mean_from_the_stack_with_no_layer": -0.346}, "r2SCAN": {"vacuum_step_hafnia_less_silica_eV": -1.29, "slab_gap_eV": 4.278, "highest_filled_state_shares": {"O": 0.94, "Si": 0.01, "Hf": 0.01, "Y": 0.02, "Sr": 0.02}, "lowest_empty_state_shares": {"O": 0.4, "Si": 0.0, "Hf": 0.6, "Y": 0.0, "Sr": 0.0}, "threshold_shift_V": -1.096, "largest_force_left_eV_per_angstrom": 0.211, "dopants": {"Sr": {"effective_coordination_number": 4.72, "oxygen_bond_angstrom": 2.551, "share_of_its_oxygens_on_Si": 0.47, "share_of_its_oxygens_on_Hf": 0.4}, "Y": {"effective_coordination_number": 4.94, "oxygen_bond_angstrom": 2.226, "share_of_its_oxygens_on_Si": 0.41, "share_of_its_oxygens_on_Hf": 0.47}}, "Si_O_Si_bridges": 44, "oxygens_on_one_Si": 8, "O_O_bonds": 0}, "structure_from_the_learned_potentials": {"cell_angstrom": [10.5, 10.5, 29.0], "elements": "O Si Si Si O O O Si O O O Si Si O Si O Si Si Si O Si O O Si O O O Si Si O O O O O Si O O Si O O Si O O O O Si O O Si O O O O Si O Si O O O Si Si O O Si O O O O O O O O Hf O O Hf O O O O Hf O O Hf Hf O Hf O O O Hf O Hf O O O O O Hf O Hf O O O Hf O O Hf O O Hf Hf O O Hf O O O O Hf Hf O O O O Hf O Hf O O Hf O O O Hf O O O Hf O Hf O O Hf Y Y Sr Sr Y O O O O Sr Sr O Y O O O O O", "tags": "111000111110010001101110010110011100010110000011001010110000011100100001212122111212211222111112212121112212111121222211221111222212112222221121111111111111111111", "positions_angstrom": [[4.912, 2.817, 12.028], [5.469, 3.989, 13.024], [6.715, 6.942, 8.997], [1.159, 3.825, 5.848], [6.919, 7.622, 5.864], [6.469, 1.469, 6.085], [9.983, 4.331, 9.814], [8.372, 4.368, 10.146], [9.013, 7.194, 14.96], [4.073, 9.757, 13.957], [4.268, 9.551, 11.19], [8.874, 3.632, 6.174], [10.361, 4.846, 8.349], [3.161, 7.6, 12.539], [3.841, 4.795, 5.652], [1.033, 4.197, 7.435], [7.846, 0.888, 6.763], [7.194, 1.468, 9.643], [3.336, 10.236, 10.056], [4.77, 3.497, 5.253], [8.456, 3.361, 13.024], [7.602, 0.627, 10.947], [1.062, 8.412, 13.957], [8.081, 8.376, 6.748], [1.217, 0.791, 8.085], [8.315, 4.342, 11.745], [1.856, 8.238, 7.266], [4.216, 8.827, 12.638], [0.602, 10.388, 9.335], [8.982, 2.022, 6.467], [10.392, 9.069, 8.718], [6.882, 3.311, 13.602], [5.891, 7.312, 10.345], [7.878, 6.964, 12.008], [2.26, 1.358, 6.982], [3.602, 4.779, 7.251], [3.718, 9.927, 8.475], [9.072, 0.571, 11.649], [2.317, 4.683, 5.06], [7.745, 2.98, 9.629], [4.463, 2.359, 10.565], [7.567, 8.204, 8.307], [1.594, 2.268, 5.834], [10.159, 4.002, 5.222], [4.715, 6.122, 5.33], [6.066, 3.047, 6.136], [5.708, 5.428, 12.298], [5.588, 1.547, 9.734], [0.318, 7.854, 7.741], [0.245, 6.421, 8.515], [1.81, 9.744, 10.218], [8.157, 9.908, 6.207], [0.834, 6.124, 12.798], [4.162, 3.597, 8.194], [10.139, 0.668, 10.381], [6.328, 6.891, 11.868], [7.372, 3.883, 5.612], [3.384, 2.216, 7.794], [7.768, 0.681, 8.348], [3.17, 9.232, 7.099], [5.41, 7.195, 6.34], [4.085, 3.752, 9.784], [7.621, 5.649, 9.462], [1.912, 7.123, 13.456], [5.585, 6.609, 7.855], [2.811, 0.039, 6.206], [3.245, 1.311, 10.505], [9.612, 7.793, 6.62], [8.996, 4.578, 7.496], [4.389, 8.449, 6.408], [5.712, 3.369, 7.708], [5.647, 8.022, 12.902], [4.33, 0.049, 23.512], [10.014, 3.403, 18.27], [5.802, 0.05, 22.127], [3.295, 0.067, 19.897], [3.037, 8.807, 23.884], [8.322, 7.048, 21.932], [5.121, 9.198, 16.587], [7.074, 0.027, 18.291], [0.674, 1.818, 18.725], [8.325, 3.549, 21.934], [7.172, 8.769, 20.222], [4.33, 3.55, 23.514], [6.914, 5.302, 22.418], [4.46, 8.95, 19.672], [0.709, 5.222, 18.436], [5.797, 7.051, 22.124], [0.231, 1.799, 23.935], [0.23, 8.801, 23.937], [6.13, 1.911, 18.431], [0.406, 5.176, 16.47], [8.634, 3.562, 19.835], [7.241, 1.818, 20.241], [9.724, 5.345, 19.87], [3.076, 0.05, 21.926], [5.478, 8.798, 23.94], [1.959, 8.826, 20.238], [9.582, 3.549, 23.515], [2.433, 6.412, 14.852], [1.663, 5.304, 22.413], [1.98, 1.84, 20.317], [2.059, 3.534, 18.279], [2.592, 1.921, 15.6], [1.667, 1.802, 22.411], [0.546, 7.053, 22.122], [4.468, 5.307, 20.041], [6.917, 1.8, 22.42], [4.754, 3.557, 18.297], [9.754, 1.788, 20.182], [5.966, 8.666, 18.354], [8.591, 7.094, 19.764], [5.802, 3.551, 22.127], [7.217, 5.308, 20.236], [1.666, 8.802, 22.41], [0.551, 0.051, 22.121], [0.228, 5.301, 23.937], [5.475, 5.301, 23.94], [9.69, 8.824, 20.07], [3.352, 3.575, 19.823], [9.58, 7.05, 23.514], [8.328, 0.044, 21.934], [1.976, 5.253, 20.249], [10.057, 0.133, 18.326], [5.597, 1.65, 16.477], [8.551, 0.039, 19.817], [3.074, 3.552, 21.93], [9.585, 0.048, 23.513], [8.288, 5.302, 23.888], [8.291, 1.802, 23.889], [0.694, 8.861, 18.588], [3.034, 5.306, 23.884], [4.552, 1.588, 19.705], [7.337, 3.569, 18.257], [6.915, 8.8, 22.417], [3.07, 7.059, 21.928], [0.549, 3.552, 22.122], [3.038, 1.803, 23.883], [4.327, 7.052, 23.513], [5.478, 1.8, 23.94], [3.319, 7.008, 19.748], [2.234, 0.295, 18.242], [8.288, 8.799, 23.89], [5.92, 5.314, 18.511], [9.574, 7.715, 12.956], [0.437, 7.287, 15.882], [4.707, 6.88, 15.419], [6.313, 10.471, 14.89], [4.226, 3.264, 16.135], [7.247, 7.038, 18.201], [9.368, 3.907, 14.2], [9.109, 1.944, 12.551], [4.696, 6.961, 18.175], [8.33, 5.053, 16.003], [1.247, 4.094, 14.387], [5.844, 5.108, 16.486], [2.85, 10.343, 15.915], [1.952, 6.978, 18.304], [9.166, 9.819, 12.601], [1.217, 9.124, 16.656], [9.978, 7.241, 18.107], [4.383, 4.192, 14.183]]}, "structure_after_r2SCAN": {"cell_angstrom": [10.5, 10.5, 29.0], "elements": "O Si Si Si O O O Si O O O Si Si O Si O Si Si Si O Si O O Si O O O Si Si O O O O O Si O O Si O O Si O O O O Si O O Si O O O O Si O Si O O O Si Si O O Si O O O O O O O O Hf O O Hf O O O O Hf O O Hf Hf O Hf O O O Hf O Hf O O O O O Hf O Hf O O O Hf O O Hf O O Hf Hf O O Hf O O O O Hf Hf O O O O Hf O Hf O O Hf O O O Hf O O O Hf O Hf O O Hf Y Y Sr Sr Y O O O O Sr Sr O Y O O O O O", "tags": "111000111110010001101110010110011100010110000011001010110000011100100001212122111212211222111112212121112212111121222211221111222212112222221121111111111111111111", "positions_angstrom": [[5.111, 2.975, 11.985], [5.679, 4.072, 13.072], [6.738, 6.921, 8.977], [1.159, 3.825, 5.848], [6.919, 7.622, 5.864], [6.469, 1.469, 6.085], [10.012, 4.307, 9.805], [8.401, 4.352, 10.128], [9.508, 7.248, 14.744], [4.441, 9.887, 13.818], [4.48, 9.694, 11.075], [8.874, 3.632, 6.174], [10.361, 4.846, 8.349], [3.568, 7.671, 12.314], [3.841, 4.795, 5.652], [1.033, 4.197, 7.435], [7.846, 0.888, 6.763], [7.216, 1.453, 9.652], [3.403, 10.315, 10.048], [4.77, 3.497, 5.253], [8.623, 3.388, 13.002], [7.626, 0.585, 10.946], [1.378, 8.47, 13.595], [8.081, 8.376, 6.748], [1.217, 0.791, 8.085], [8.368, 4.344, 11.723], [1.856, 8.238, 7.266], [4.537, 8.95, 12.511], [0.641, 10.376, 9.336], [8.982, 2.022, 6.467], [10.392, 9.069, 8.718], [7.074, 3.365, 13.634], [5.973, 7.279, 10.355], [8.139, 7.009, 11.841], [2.26, 1.358, 6.982], [3.602, 4.779, 7.251], [3.718, 9.927, 8.475], [9.098, 0.54, 11.654], [2.317, 4.683, 5.06], [7.795, 2.95, 9.638], [4.535, 2.429, 10.592], [7.567, 8.204, 8.307], [1.594, 2.268, 5.834], [10.159, 4.002, 5.222], [4.715, 6.122, 5.33], [6.066, 3.047, 6.136], [5.943, 5.581, 12.486], [5.616, 1.573, 9.745], [0.318, 7.854, 7.741], [0.245, 6.421, 8.515], [1.877, 9.793, 10.229], [8.157, 9.908, 6.207], [1.238, 6.149, 12.511], [4.162, 3.597, 8.194], [10.17, 0.616, 10.405], [6.577, 6.962, 11.841], [7.372, 3.883, 5.612], [3.384, 2.216, 7.794], [7.768, 0.681, 8.348], [3.17, 9.232, 7.099], [5.41, 7.195, 6.34], [4.106, 3.784, 9.779], [7.635, 5.611, 9.423], [2.282, 7.184, 13.17], [5.585, 6.609, 7.855], [2.811, 0.039, 6.206], [3.296, 1.386, 10.563], [9.612, 7.793, 6.62], [8.996, 4.578, 7.496], [4.389, 8.449, 6.408], [5.712, 3.369, 7.708], [6.017, 8.224, 12.793], [5.107, 0.14, 23.285], [10.787, 3.518, 18.062], [6.58, 0.141, 21.9], [4.063, 0.169, 19.679], [3.815, 8.898, 23.657], [9.1, 7.139, 21.706], [6.282, 8.954, 16.167], [7.819, 0.122, 18.056], [1.418, 1.914, 18.46], [9.103, 3.64, 21.707], [7.954, 8.832, 19.97], [5.108, 3.641, 23.288], [7.692, 5.393, 22.191], [5.226, 9.126, 19.269], [1.424, 5.358, 18.186], [6.575, 7.142, 21.898], [1.008, 1.89, 23.708], [1.008, 8.892, 23.71], [6.784, 1.935, 18.221], [0.969, 5.335, 16.25], [9.353, 3.633, 19.582], [7.976, 1.902, 20.013], [10.461, 5.442, 19.624], [3.854, 0.142, 21.699], [6.255, 8.889, 23.713], [2.748, 8.912, 20.011], [10.359, 3.64, 23.288], [2.817, 6.55, 14.58], [2.441, 5.395, 22.186], [2.708, 1.977, 20.07], [2.878, 3.705, 17.976], [2.84, 2.121, 15.561], [2.445, 1.892, 22.184], [1.324, 7.144, 21.895], [5.205, 5.43, 19.859], [7.695, 1.891, 22.193], [5.514, 3.628, 18.2], [10.496, 1.87, 19.925], [6.807, 8.696, 18.026], [9.372, 7.2, 19.549], [6.579, 3.642, 21.901], [7.966, 5.344, 20.019], [2.444, 8.893, 22.183], [1.328, 0.142, 21.894], [1.006, 5.392, 23.71], [6.253, 5.392, 23.714], [10.477, 8.943, 19.846], [4.07, 3.707, 19.64], [10.357, 7.141, 23.287], [9.106, 0.135, 21.707], [2.707, 5.348, 20.023], [10.804, 0.226, 18.072], [5.657, 1.46, 16.502], [9.299, 0.134, 19.571], [3.852, 3.643, 21.704], [10.362, 0.138, 23.287], [9.066, 5.393, 23.661], [9.068, 1.893, 23.662], [1.477, 8.986, 18.356], [3.812, 5.397, 23.657], [5.307, 1.683, 19.597], [8.056, 3.581, 17.982], [7.693, 8.891, 22.191], [3.848, 7.15, 21.701], [1.327, 3.643, 21.895], [3.816, 1.894, 23.656], [5.104, 7.143, 23.286], [6.256, 1.891, 23.713], [4.08, 7.137, 19.513], [2.954, 0.396, 18.05], [9.066, 8.89, 23.664], [6.636, 5.376, 18.332], [9.93, 7.682, 12.736], [0.962, 7.467, 15.638], [5.138, 6.892, 15.323], [7.045, 10.174, 14.332], [4.545, 3.342, 16.211], [8.055, 7.027, 17.967], [9.678, 3.93, 14.045], [9.126, 1.91, 12.541], [5.473, 7.049, 17.99], [8.871, 5.188, 15.884], [1.661, 4.161, 14.176], [6.389, 5.136, 16.312], [3.518, 10.665, 15.791], [2.743, 7.058, 18.056], [9.126, 9.81, 12.663], [2.007, 9.199, 16.408], [10.757, 7.376, 17.902], [4.577, 4.218, 14.216]]}, "run_times": ["melt and quench of 2 cells with the learned potential PET-MAD, 64 runs (162 atoms): 1,998 to 7,492 s each on 4 vCPUs (AMD EPYC, Intel Xeon).", "r²SCAN relaxation, 128 runs (162 atoms): 122 to 1,138 s each on 16 vCPUs (AMD EPYC, Intel Xeon).", "HSE06 single point, 4 runs (162 atoms): 464 to 1,174 s each on 16 vCPUs (AMD EPYC, Intel Xeon)."]}